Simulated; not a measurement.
{"formula": "Ta4MoFe3", "space_group": "Pmmm", "property": "orbital make-up of the electronic states", "method": {"name": "r²SCAN, with Löwdin's projections of the states", "program": "our DFT code", "known_error": "In our tests on 61 crystals, our DFT code and VASP agreed within 0.05 eV on a centre and 1 point on a share nine times in ten, but another choice of orbitals often changes a share by 10 to 60% of itself, and typically moves a centre by 0.1 eV, or by 0.3 for an early metal's d and 0.7 for a metal's p."}, "notes": ["Our DFT code projects the states on free atoms' orbitals, made orthogonal by Löwdin's method, and our own script averages over energy, so counts and shares are approximate.", "A shell's centre is the mean energy of the middle 80% of its filled states, over all its element's atoms, and its marks are the means around their 10% and 90% points. Its count includes its share of the bonds, so a formally empty shell has one too.", "Energies are from the Fermi level, and states are counted down to −12 eV, or −17 for Ta 5d and Mo 4d. A shell may have gaps between its marks, so its centre is a mean and needn't be a level. Weight in a distant band can pull a mark far out, and the centre too.", "Densities of states are of both spins, and are converged to about 5%, except beside narrow peaks and in dips. Those at the Fermi level are averaged over about 0.1 eV, so beside a steep edge they take in its tail.", "The rest of the states lies in shells that aren't named, such as most elements' outer s, or in no orbital, as between the atoms. Most metals' empty p shells aren't projected on, so their neighbours' counts and shares take in part of that weight.", "These states are calculated without spin–orbit coupling, which would split Ta 5d.", "The remaining notes are on the crystal's structure and ground state.", "r²SCAN puts the magnetic metals Cr, Fe and Co too low in energy beside many of their compounds, so one that has been made can seem unstable, most of all where that element is among its competing phases.", "r²SCAN can give a metal moments that are too large, or that the real one lacks, and can choose the wrong order."], "caution": "The crystal's structure or ground state is in some doubt; see the notes after the results.", "structure": {"cell": {"a": 3.134, "b": 4.379, "c": 8.705}, "sites": [["Ta", "1a", 0, 0, 0], ["Ta", "1c", 0, 0, 0.5], ["Ta", "2r", 0, 0.5, 0.2561], ["Mo", "1f", 0.5, 0.5, 0], ["Fe", "1h", 0.5, 0.5, 0.5], ["Fe", "2s", 0.5, 0, 0.2567]], "relaxed_in": "r²SCAN", "starting_structure": "a calculated one from the Alexandria database"}, "values": {"filled_shells": {"Ta 5d": {"electrons_per_atom": 4.0, "centre_eV": -2.68, "lower_mark_eV": -4.7, "upper_mark_eV": -0.9}, "Mo 4d": {"electrons_per_atom": 5.5, "centre_eV": -2.45, "lower_mark_eV": -4.5, "upper_mark_eV": -0.8}, "Fe 3d": {"electrons_per_atom": 6.8, "centre_eV": -2.14, "lower_mark_eV": -3.9, "upper_mark_eV": -0.8}}, "states_at_the_fermi_level_per_eV_per_atom": 0.66, "mean_states_per_eV_per_atom_in_ranges_from_the_fermi_level": {"−1.5 to 0 eV": 1.01, "−0.3 to 0 eV": 0.62, "0 to 0.3 eV": 0.79, "0 to 1.5 eV": 0.66}, "shares_at_the_fermi_level_percent": {"Ta 5d": 43, "Fe 3d": 34, "Mo 4d": 7, "the rest": 17}, "states_at_the_fermi_level_per_eV_per_atom_of_its_element": {"Ta 5d": 0.57, "Mo 4d": 0.34, "Fe 3d": 0.59}}, "ground_state": {"method": "r²SCAN", "program": "our DFT code", "energy_above_hull_meV_per_atom": 60, "magnetic_order": "antiferromagnetic"}, "notes_on_the_results": {"notes": ["Within 1.5 eV of the Fermi level the density of states, per eV and atom and averaged over about 0.1 eV, is highest (1.81) at the lower end of that range. Within 1.5 eV of the Fermi level it is lowest (0.51) at +0.70 eV.", "The remaining notes are on the crystal's structure and ground state.", "In its magnetic order, a distortion strains the crystal by up to 0.8% and shifts atoms by up to 0.04 Å, which is averaged out in the structure that is given."]}, "run_times": {"this_property": ["Our DFT code, r²SCAN single point with density of states (16 atoms, 176 k-points, 1,344-point k-mesh for the density of states, spin-polarised): 2.5 min on 16 vCPUs (AMD EPYC)."]}}